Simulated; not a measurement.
{"formula": "KYb(CO3)2", "space_group": "C2/c", "property": "band gap and magnetic moments under pressure", "method": {"name": "r²SCAN, from cells of slightly less and more volume with the shape and atoms relaxed, at 0 K", "program": "dft", "known_error": "In our tests of r²SCAN on nine mostly stiff crystals without moments, the gap's dE/d ln V was on average 1.0 eV from the measured one and its dE/dP 7 meV per GPa, though a soft crystal's error per GPa can be many times that, and those tests say nothing of a magnet's slopes."}, "notes": ["The slopes leave out spin–orbit coupling, which can change them.", "The remaining notes are on the crystal's structure and ground state.", "r²SCAN binds trivalent Yb too weakly, by about 0.6 eV for each Yb atom beyond its usual error, and divalent YbCl₂ by 0.4, in our tests against measurement. It also puts Yb's filled 4f levels too high, which narrows the gap of a compound of divalent Yb or closes it.", "Beside the open 4f shell of trivalent Ce, Eu or Yb, the gap in r²SCAN usually opens at the 4f levels, and was 4 to 8 times too narrow in our tests on five oxides.", "r²SCAN can choose the wrong magnetic order, or give one to a crystal that really has none."], "caution": "The crystal's structure or ground state is in some doubt; see the notes after the results.", "structure": {"cell": {"a": 8.372, "b": 9.444, "c": 6.835, "beta": 110.31}, "sites": [["K", "4e", 0, 0.1235, 0.25], ["Yb", "4e", 0, 0.5926, 0.25], ["C", "8f", 0.232, 0.3763, 0.2538], ["O", "8f", 0.0836, 0.3836, 0.104], ["O", "8f", 0.1727, 0.2302, 0.727], ["O", "8f", 0.2309, 0.0196, 0.6184]], "relaxed_in": "r²SCAN", "starting_structure": "a calculated one from the Materials Project"}, "values": {"gap_slope_with_pressure_meV_per_GPa": 43.7, "gap_slope_with_log_volume_eV": -2.61, "least_direct_gap_slope_with_log_volume_eV": -2.47, "log_moment_slope_with_log_volume": 0.04, "hydrostatic_bulk_modulus_GPa": 59.7}, "ground_state": {"method": "r²SCAN", "program": "dft", "energy_above_hull_meV_per_atom": 0, "band_gap_eV": 0.56, "band_gap_with_spin_orbit_eV": 0.53, "magnetic_order": "ferromagnetic", "kind_of_order_is_decided_in_this_method": false}, "notes_on_the_results": {"notes": ["With 2% less and more volume (steps of 0.02 in ln V), and the shape and atoms relaxed, in the same magnetic order, the pressure changes by +1.24 and −1.15 GPa, which is a bulk modulus of 59.7 GPa. Each 1% of volume changes a by 0.20%, b by 0.23% and c by 0.56%, and the angles too.", "The r²SCAN gap changes by +53 meV when squeezed and by −52 meV when stretched, so dE/d ln V is −2.61 eV and dE/dP is 43.7 meV per GPa.", "The least direct gap changes by +49 meV when squeezed and by −49 meV when stretched, so its dE/d ln V is −2.47 eV and its dE/dP is 41.3 meV per GPa.", "The integral of the spin density's size, which is 0.10 μB per atom, changes by −0.07% when squeezed and by +0.08% when stretched, so d ln m/d ln V is 0.04. The net moment doesn't change.", "The remaining notes are on the crystal's structure and ground state.", "The magnetic order is undecided, since the lowest states are too close to rank with confidence."]}, "run_times": {"this_property": ["r²SCAN relaxation in a fixed cell, 9 runs (20 atoms, 160 k-points, spin-polarised): from 1.9 min (5 steps) to 4.3 min (9 steps) on 16 vCPUs (AMD EPYC), summing to 26 min.", "r²SCAN single point with band energies, 3 runs (20 atoms, 160 k-points, bands at 60 k-points, spin-polarised): 52 to 79 s each on 16 vCPUs (AMD EPYC), summing to 3.1 min.", "Together these used 7.7 vCPU-hours."]}}